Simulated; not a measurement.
{"subject": "InGaZnO₄ with H on 1.56% of the O sites (7.7×10²⁰ cm⁻³)", "series": ["Dopants on 1.56% of the O sites of InGaZnO₄ (7.7×10²⁰ cm⁻³)", "H on O in InGaZnO₄"], "host": {"name": "InGaZnO₄", "space_group": "R3m", "conventional_vectors_ang": {"a": [-1.655, 2.867, 0.0], "b": [3.311, 0.0, 0.0], "c": [0.0, 0.0, -25.765]}, "about": "Its lattice was relaxed beforehand in our DFT code, with r²SCAN. It's a crystal with its Ga and Zn in separate layers. Real IGZO has those mixed, and in transistors is mostly amorphous.", "conduction_edge_at": "Γ", "valence_edge_at": "0.33 of the way from Γ to Z"}, "cell": {"about": "One neutral dopant in a periodic cell with the undoped lattice, so the dopants form an ordered array, all of them substitutional, with no pairs, clusters or compensating defects. It doesn't show whether so much can be dissolved, or how much of it would be active in a real sample. In particular, one neutral dopant can't form a negative DX centre by taking another's electron.", "formula": "Zn16In16Ga16O63H", "nearest_dopants_apart_ang": 11.5, "vectors_ang": [[-6.621, 3.823, 8.588], [6.621, 3.823, 8.588], [0.0, 7.646, -8.588]]}, "structure": {"method": "r²SCAN in VASP 6.6.1 (our patched build), on a k-mesh of 3×3×3, through Γ, with our own optimiser. PBEsol first relaxed 14 starts with no symmetry in a cell of 63 atoms: the dopant on each of the 4 distinct sites, and on the best one or two, with its neighbours moved out or in, with a bond broken in either of two ways, and shaken. r²SCAN then relaxed the lowest few there, each with the symmetry that it nearly had, and the best once more with no symmetry and a bond stretched. The lowest, and up to three others that might be lower at this concentration, were then relaxed in this cell. A form with less symmetry is taken only if it's lower by about 0.03 eV. In r²SCAN, a dopant whose valence differs from the replaced atom's began with a moment, and unless one is given lost it, or was lower without it. A hybrid's own relaxation, which wasn't run, might trap a carrier that this leaves free.", "site": "O 3a, beside 1 Ga and 3 Zn", "point_group": "3m", "keeps_the_site's_symmetry": true, "dopant's_move_ang": 0.39, "bonds_ang": ["Zn 1.903", "Zn 1.903", "Zn 1.903", "Ga 2.686"], "the_replaced_atom's_bonds_ang": ["Ga 1.971", "Zn 1.993", "Zn 1.993", "Zn 1.993"], "atoms_near_the_dopant_ang": ["H 0.000 0.000 0.000", "Zn -1.640 0.947 -0.189", "Zn 0.000 -1.894 -0.189", "Zn 1.640 0.947 -0.189", "Ga 0.000 0.000 2.686", "O -1.554 0.897 2.222", "O 0.000 -1.794 2.222", "O 1.554 0.897 2.222", "O -1.648 0.952 -2.146", "O 0.000 -1.903 -2.146", "O 1.648 0.952 -2.146", "In 0.000 0.000 -3.224", "O 1.653 2.837 0.389", "O -1.631 -2.850 0.389", "O -1.653 2.837 0.389", "O -3.284 0.013 0.389", "O 1.631 -2.850 0.389", "O 3.284 0.013 0.389", "Zn -3.301 -1.906 -0.152", "Zn 0.000 3.812 -0.152", "Zn 3.301 -1.906 -0.152", "Ga -1.646 -2.848 2.361", "Ga 1.646 -2.848 2.361", "Ga 1.644 2.850 2.361", "Ga -1.644 2.850 2.361", "Ga -3.290 -0.001 2.361", "Ga 3.290 -0.001 2.361"]}, "lattice_strain": {"method": "r²SCAN in VASP 6.6.1 (our patched build): the doped cell's stress, less the undoped cell's and corrected for the plane waves' cutoff and the forces left on its atoms, over the host's stiffness. This is the strain that would free the cell, to first order, averaged over the dopant's orientations. It includes the free carriers' own effect. The bands below are at the undoped lattice, and the gap's further change is the undoped host's under this strain, in r²SCAN.", "known_error": "Against measured lattices, for 17 dopants in Si, Ge, diamond, GaAs, GaSb and two oxides, the median error in the strain over the dopants' density was 0.25 Å³, or 9%, with every sign right, which passed our check. In those oxides, Nb's in SrTiO₃ was 1% too large, and Sn's in In₂O₃ 37% too small. It has no layered host.", "mean_linear_strain_percent": 0.09, "by_axis_percent": {"across c": -0.051, "along c": 0.373}, "linear_strain_over_the_dopants'_density_ang3": 1.18, "gap's_further_change_eV": -0.018}, "bands": {"method": "Each method is a self-consistent run in VASP 6.6.1 (our patched build) on the structure above, with a Gaussian smearing of 0.08 eV and no spin–orbit coupling. Our own script unfolds its orbitals by projecting them on the host's Bloch states. A doped cell's band edge is where most of the weight of the host's edge state has gone, so the dopant's own states may lie in the gap beyond it. Where the dopant splits degenerate states, an edge or valley is the mean of those that fold onto one k-point of the cell. Changes are from the same cell with no dopant, and an edge's own shift is against the mean potential at the cores of the host's atoms beyond the dopant's neighbours. A share on an atom is that of the weight within all the atoms' spheres. Carriers count as free where over half of their orbital (or 35%, if that gives a whole number of them) lies on the host's few states nearest the edge, or nearly all on its nearest dozen, and the edge itself holds some. Two filled orbitals that share one such state evenly count as one. The plane waves reach 430 eV, with the PAW files Ga_d_GW, H_GW, In_d_GW, O_GW and Zn_GW. The undoped host's Fermi surface for that many carriers comes from fine k-meshes of its primitive cell, in the same method, at 0 K, and gives the rigid bands' values. The unfolded band's shift and slope at one pair of k-points then give the values with the dopant, and those with the same carriers in a uniform background in its place. Those points lie away from the array's Bragg planes, on HSE06's surface for the nearest of 0.5, 1, 2 or 3 carriers in the cell. An ordered array also slows an orbital just by mixing in the host's states that it folds nearby, as a random alloy wouldn't. So the slope is divided by that which the same mixture of up to 14 of the nearest would have in the rigid bands. The Fermi level and the edges keep the array's repulsion between those states, except among nearly level ones, whose mean is taken. The optical mass is ne²/ε₀ωp², with ωp unscreened, so a measured plasma edge lies lower by about √ε∞. It has no enhancement by phonons. None of these functionals has the carriers' dynamical screening, which narrows a real doped crystal's gap, and only the hybrid has part of their exchange. The absorption edge is the lowest vertical transition that the carriers don't block, whether or not it's allowed, with no excitons or band tails. The band that holds no carriers is taken to shift as its edge does. The array folds host states near the conduction edge onto each other, and the dopant's self-consistent potential mixes them. The scattering potential is the root-mean-square matrix element between those that first become nearly level, about 1.09 eV from the edge and 0.60 Å⁻¹ apart, times the cell's volume. Where a second band is nearly level at the same wavevector, the mean includes the element with it too, which may be zero by symmetry. In the Born approximation the rate of scattering between them goes as its square. It isn't a mobility, and says nothing of scattering between other states. It's left out where the dopant mixes them strongly with further levels.", "known_error": "The masses missed our check against measured plasma energies: for 10 pairs of host and dopant, HSE06's median error was 32%, and the meta-GGAs' 19 to 34%. In HSE06, Mo in In₂O₃ got no mass, and counts as a miss. P in Ge was within 1%, Sn in In₂O₃ about 10% too light, C in GaAs 45% too heavy, and Nb in SrTiO₃ 65% too light. Two labs' masses for Al in ZnO themselves differ by a factor of 1.8. The rise of the absorption edge, or of the Fermi level over the valence edge, missed our check: for 10 donors in oxides and GaN, HSE06's was always above the measured one, by a median of 0.24 eV, or 82%, and the meta-GGAs' by 0.23 to 0.29 eV. It had the right order in 39 of the 41 pairs of one lab's samples that differ by over 0.05 eV. The gap's narrowing by carriers missed our check: for Si in β-Ga₂O₃ and Zn in GaAs, HSE06 gave only about 12% of that inferred from measurements, and the meta-GGAs about 5%. In our tests on F in ZnO and Al in Si, a cutoff of 620 eV with finer grids moved the meta-GGAs' change of gap, Fermi level and mass by at most 1%. For Al in 54 atoms of Si, a finer k-mesh moved HSE06's by 3%, 1% and under 1%. The array's shape matters. For 147 dopants in two shapes of cell, scaled to one concentration, r²SCAN's change of gap differed by a median of 0.012 eV (28% of it), and for one in ten by over 0.04 eV, or more than its own size. Between two shapes of cell, for 120 donors and acceptors in r²SCAN, the dopant's effect on the Fermi level differed by a median of 0.006 eV (2% of its depth), and for one in ten by over 0.04 eV (9%). Its effect on the mass differed by under 4% of the mass for nine in ten.", "r²SCAN, a meta-GGA": {"k_mesh": "3×3×3, through Γ", "spin": "It was run without spin.", "outcome": "Each dopant gives 1 free electron to the host's conduction band, or 7.7×10²⁰ cm⁻³.", "undoped_gap_eV": 1.746, "gap_change_eV": 0.156, "conduction_edge": {"shift_eV": 0.1, "weight_kept_percent": 95, "on_the_dopant_percent": 1.4}, "valence_edge": {"shift_eV": -0.056, "weight_kept_percent": 86, "on_the_dopant_percent": 0.0}, "free_electrons": {"with_the_dopant": {"fermi_level_above_the_conduction_edge_eV": 0.877, "fermi_level_above_the_valence_edge_eV": 2.779, "absorption_edge's_rise_eV": 1.035, "optical_mass_in_electron_masses": 0.429, "unscreened_plasma_energy_eV": 1.57}, "undoped_in_a_uniform_background": {"gap_change_eV": -0.001, "fermi_level_above_the_conduction_edge_eV": 1.003, "absorption_edge's_rise_eV": 1.003, "optical_mass_in_electron_masses": 0.389, "unscreened_plasma_energy_eV": 1.65}, "undoped_with_rigid_bands": {"fermi_level_above_the_conduction_edge_eV": 1.0, "absorption_edge's_rise_eV": 1.001, "optical_mass_in_electron_masses": 0.39, "optical_mass_by_axis": {"across c": 0.388, "along c": 0.394}, "unscreened_plasma_energy_eV": 1.65, "states_at_the_fermi_level_per_eV_cm3": 1.5e+21}}, "band_at_the_fermi_surface": {"slope_over_the_undoped_band's": 0.91, "with_only_the_seven_nearest_put_down_to_the_array": 0.91, "with_the_array's_own_slowing": 0.88, "weight_kept_percent": 94, "on_the_dopant_percent": 0.3, "on_the_replaced_atom_when_undoped_percent": 0.7}, "scattering_potential_for_electrons_eV_ang3": 120.0, "notes": ["The dopant's effect on the Fermi level's depth is uncertain, as another method's note shows."]}, "TASK, a meta-GGA made for band gaps": {"k_mesh": "3×3×3, through Γ", "spin": "It was run without spin.", "outcome": "Each dopant gives 1 free electron to the host's conduction band, or 7.7×10²⁰ cm⁻³.", "undoped_gap_eV": 2.672, "gap_change_eV": 0.103, "conduction_edge": {"shift_eV": 0.046, "weight_kept_percent": 96, "on_the_dopant_percent": 1.0}, "valence_edge": {"shift_eV": -0.057, "weight_kept_percent": 86, "on_the_dopant_percent": 0.0}, "free_electrons": {"with_the_dopant": {"fermi_level_above_the_conduction_edge_eV": 0.819, "fermi_level_above_the_valence_edge_eV": 3.594, "absorption_edge's_rise_eV": 0.924, "optical_mass_in_electron_masses": 0.441, "unscreened_plasma_energy_eV": 1.55}, "undoped_in_a_uniform_background": {"gap_change_eV": -0.023, "fermi_level_above_the_conduction_edge_eV": 0.925, "absorption_edge's_rise_eV": 0.905, "optical_mass_in_electron_masses": 0.398, "unscreened_plasma_energy_eV": 1.63}, "undoped_with_rigid_bands": {"fermi_level_above_the_conduction_edge_eV": 0.918, "absorption_edge's_rise_eV": 0.921, "optical_mass_in_electron_masses": 0.401, "optical_mass_by_axis": {"across c": 0.396, "along c": 0.413}, "unscreened_plasma_energy_eV": 1.62, "states_at_the_fermi_level_per_eV_cm3": 1.5e+21}}, "band_at_the_fermi_surface": {"slope_over_the_undoped_band's": 0.91, "with_only_the_seven_nearest_put_down_to_the_array": 0.91, "with_the_array's_own_slowing": 0.88, "weight_kept_percent": 94, "on_the_dopant_percent": 0.3, "on_the_replaced_atom_when_undoped_percent": 0.7}, "scattering_potential_for_electrons_eV_ang3": 110.0, "notes": ["The dopant's effect on the Fermi level's depth is uncertain. Against the uniform background it's -0.11 eV by the sampled k-points, but -0.07 eV by the two cells' own k-meshes, of a depth of 0.82 eV."]}, "LAK, a meta-GGA made for gaps and bonding": {"k_mesh": "3×3×3, through Γ", "spin": "It was run without spin.", "outcome": "Each dopant gives 1 free electron to the host's conduction band, or 7.7×10²⁰ cm⁻³.", "undoped_gap_eV": 1.978, "gap_change_eV": 0.151, "conduction_edge": {"shift_eV": 0.096, "weight_kept_percent": 95, "on_the_dopant_percent": 1.2}, "valence_edge": {"shift_eV": -0.055, "weight_kept_percent": 86, "on_the_dopant_percent": 0.0}, "free_electrons": {"with_the_dopant": {"fermi_level_above_the_conduction_edge_eV": 0.86, "fermi_level_above_the_valence_edge_eV": 2.989, "absorption_edge's_rise_eV": 1.013, "optical_mass_in_electron_masses": 0.433, "unscreened_plasma_energy_eV": 1.56}, "undoped_in_a_uniform_background": {"gap_change_eV": 0.01, "fermi_level_above_the_conduction_edge_eV": 0.973, "absorption_edge's_rise_eV": 0.984, "optical_mass_in_electron_masses": 0.393, "unscreened_plasma_energy_eV": 1.64}, "undoped_with_rigid_bands": {"fermi_level_above_the_conduction_edge_eV": 0.971, "absorption_edge's_rise_eV": 0.973, "optical_mass_in_electron_masses": 0.393, "optical_mass_by_axis": {"across c": 0.39, "along c": 0.399}, "unscreened_plasma_energy_eV": 1.64, "states_at_the_fermi_level_per_eV_cm3": 1.5e+21}}, "band_at_the_fermi_surface": {"slope_over_the_undoped_band's": 0.91, "with_only_the_seven_nearest_put_down_to_the_array": 0.91, "with_the_array's_own_slowing": 0.89, "weight_kept_percent": 94, "on_the_dopant_percent": 0.3, "on_the_replaced_atom_when_undoped_percent": 0.7}, "scattering_potential_for_electrons_eV_ang3": 110.0, "notes": ["The dopant's effect on the Fermi level's depth is uncertain, as another method's note shows."]}, "no_result": {"HSE06": "It wasn't run in this cell."}, "agreement": "The methods agree on the number of free carriers. At the undoped lattice the gap widens in r²SCAN, TASK and LAK. Against the rigid bands', the optical mass rises in r²SCAN, TASK and LAK."}, "run_times": ["PBEsol relaxation of a doped cell in VASP, 14 runs (63 atoms): 305 to 868 s each on 8 vCPUs (AMD EPYC, Intel Xeon).", "r²SCAN relaxation of a doped cell in VASP, 10 runs (63 to 112 atoms): 1,024 to 4,746 s each on 32 vCPUs (AMD EPYC, Intel Xeon).", "r²SCAN bands of the doped cell in VASP (112 atoms): 1,220 s on 32 vCPUs (Intel Xeon).", "r²SCAN bands of the undoped cell in VASP (112 atoms): 1,329 s on 32 vCPUs (Intel Xeon).", "r²SCAN bands of the undoped cell with carriers in a uniform background in VASP (112 atoms): 1,928 s on 32 vCPUs (AMD EPYC).", "TASK bands of the doped cell in VASP (112 atoms): 2,424 s on 32 vCPUs (AMD EPYC).", "TASK bands of the undoped cell in VASP (112 atoms): 3,031 s on 32 vCPUs (AMD EPYC).", "TASK bands of the undoped cell with carriers in a uniform background in VASP (112 atoms): 2,335 s on 32 vCPUs (AMD EPYC).", "LAK bands of the doped cell in VASP (112 atoms): 1,299 s on 32 vCPUs (Intel Xeon).", "LAK bands of the undoped cell in VASP (112 atoms): 1,080 s on 32 vCPUs (Intel Xeon).", "LAK bands of the undoped cell with carriers in a uniform background in VASP (112 atoms): 1,717 s on 32 vCPUs (AMD EPYC).", "r²SCAN stress of the doped cell in VASP (112 atoms): 2,545 s on 32 vCPUs (AMD EPYC).", "r²SCAN stress of the undoped cell in VASP (112 atoms): 1,818 s on 32 vCPUs (AMD EPYC)."]}